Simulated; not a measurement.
{"material": "amorphous SiO₂/largely crystalline HfO₂ with an oxide layer of 75% Th and 25% Al", "family": "dipole layers between amorphous silica and largely crystalline hafnia", "design": {"dopant": "Th", "codopant": "Al", "share": 25}, "added_cations_1e14_per_cm2": {"Al": 1.81, "Th": 5.44}, "method": "Learned potentials made this structure. NEP89 quenched the two films, and PET-MAD relaxed them, and then, with every mass set to 25 u, melted the middle of the stack at 5000 K, held it at 3200 K for 4.5 ps, cooled it to 1400 K in 9 ps and then to 100 K, and relaxed it. r²SCAN at 500 eV (PAW, Γ point, dipole correction) then relaxed it for up to 12 steps, towards 0.12 eV/Å. Atoms tagged 0 stayed where the potentials put them, and those tagged 2 moved as one body. The undoped stacks' and crystalline oxides' values were calculated beforehand in the DFT code, with the same PAW files. A threshold shift is the vacuum step of a blank, which is the same stack with a layer of HfO₂, less this stack's.", "check_against_measurements": "This method missed its check: for six elements, differences between mean shifts were 0.32 V off, where 0.25 was allowed and predicting no change gives 0.44. That supports a large change's direction, and not its size. The other quantities are unchecked. Measured with Al alone, in other stacks: +40 mV for each 10¹⁴/cm² (Suarez-Segovia et al., IEEE Electron Device Letters), and +0.12 V for 0.56 nm of its oxide (Zheng et al., IEEE Transactions on Electron Devices, 2022). No measured shift was compared for Th.", "limits": "There is no silicon channel, gate metal or fixed charge, and the layer was put at the interface by hand. The potentials have no explicit long-range electrostatics. PET-MAD's energies favour large dipoles more than r²SCAN's do, so it probably exaggerates differences between layers. The slab's free faces can set its gap. The melt's height is fixed by an assumed volume for each oxide, which the added thickness mostly repeats.", "note": "This is one small glass. Its step scatters from glass to glass by 0.6 to 1.2 V, depending on the layer, so only the mean of many is a prediction. A state's shares are as the DFT code divides it among the atoms, and another division would give other shares.", "zero_of_the_shifts": "The blank only adds HfO₂ to HfO₂, which should shift nothing, yet its vacuum step lies 0.26 ± 0.05 V from that of the stack with no layer, for an unknown cause. So the zero of these shifts is unsure by about that much, and those from the blank were mostly more negative than the measured ones. This layer's mean shift is negative from the blank and positive from the stack with no layer, so the calculation doesn't show which way it moves a threshold.", "threshold_shift_of_all_cells_V": {"mean": -0.252, "standard_error": 0.064, "cells": 127, "mean_from_the_stack_with_no_layer": 0.019}, "r2SCAN": {"vacuum_step_hafnia_less_silica_eV": -0.797, "slab_gap_eV": 4.01, "highest_filled_state_shares": {"O": 0.95, "Si": 0.01, "Hf": 0.02, "Th": 0.01, "Al": 0.01}, "lowest_empty_state_shares": {"O": 0.52, "Si": 0.08, "Hf": 0.01, "Th": 0.39, "Al": 0.0}, "threshold_shift_V": -1.206, "largest_force_left_eV_per_angstrom": 0.111, "dopants": {"Al": {"effective_coordination_number": 4.1, "oxygen_bond_angstrom": 1.789, "share_of_its_oxygens_on_Si": 0.33, "share_of_its_oxygens_on_Hf": 0.56}, "Th": {"effective_coordination_number": 5.35, "oxygen_bond_angstrom": 2.305, "share_of_its_oxygens_on_Si": 0.56, "share_of_its_oxygens_on_Hf": 0.41}}, "Si_O_Si_bridges": 40, "oxygens_on_one_Si": 16, "O_O_bonds": 0}, "structure_from_the_learned_potentials": {"cell_angstrom": [10.5, 10.5, 30.0], "elements": "O O Si O Si Si Si O O O O Si O O O O O O O Si O Si O Si O Si Si O O Si O Si O O O O O Si O O Si O Si Si O O Si O O O O Si Si O O O Si O Si O O O O O O O O Si O Si Si O Hf O O Hf O Hf O O Hf O Hf O O O O O Hf Hf O O Hf O O O O Hf O O Hf O O O O O O O Hf Hf O O O O Hf O Hf O Hf Hf O O Hf Hf Hf O O Hf O O Hf O Hf O O O O Hf O Hf O O O O O Th Al O Th O O O Th O Th Al Th O O O Th O O O O O O", "tags": "01110001101101101001010101101101101111000100010111111011000110001001110122111111122221211221121121211211112212212122222112221121222221112211212111111111111111111111111", "positions_angstrom": [[1.367, 3.552, 9.18], [8.23, 6.476, 11.471], [8.64, 5.33, 10.447], [6.413, 4.001, 19.22], [2.68, 0.043, 7.385], [1.785, 3.06, 7.684], [7.221, 2.867, 6.069], [2.597, 9.762, 12.958], [9.091, 0.542, 10.245], [1.906, 1.447, 7.617], [6.977, 10.449, 11.64], [3.766, 8.777, 12.496], [5.672, 4.278, 8.772], [0.69, 9.927, 14.775], [5.109, 9.448, 13.128], [3.459, 10.0, 8.731], [5.498, 3.773, 11.477], [0.466, 3.497, 6.759], [2.461, 7.602, 8.711], [0.962, 5.35, 16.015], [6.526, 1.433, 5.668], [4.699, 7.095, 16.757], [8.234, 2.994, 7.421], [7.477, 0.481, 10.203], [9.153, 5.465, 6.691], [6.676, 9.678, 13.0], [0.246, 1.62, 12.531], [6.089, 9.77, 6.902], [6.683, 1.866, 9.927], [7.938, 1.557, 14.157], [8.081, 5.749, 9.01], [10.18, 9.908, 10.706], [0.259, 2.922, 11.589], [5.876, 3.805, 6.282], [1.483, 1.654, 13.589], [9.567, 8.712, 11.622], [7.851, 3.952, 10.648], [0.892, 4.055, 10.626], [10.291, 7.312, 8.004], [7.688, 7.738, 7.479], [4.943, 3.433, 7.592], [10.332, 1.307, 19.067], [8.811, 6.591, 7.812], [9.366, 3.856, 6.539], [3.839, 0.305, 6.237], [3.834, 8.56, 10.875], [5.399, 0.698, 6.634], [2.13, 4.729, 11.376], [6.806, 2.282, 13.264], [3.613, 7.292, 13.092], [4.483, 5.548, 17.242], [8.781, 7.591, 12.495], [6.011, 3.668, 13.076], [5.242, 8.067, 8.692], [10.235, 5.166, 10.424], [9.452, 6.888, 13.762], [3.756, 8.474, 9.263], [8.5, 3.417, 5.149], [6.584, 8.789, 8.069], [8.684, 10.324, 17.286], [5.978, 7.145, 15.689], [1.533, 9.385, 7.088], [3.312, 3.668, 7.382], [7.314, 9.8, 9.118], [9.313, 1.491, 13.29], [0.505, 9.265, 9.481], [5.182, 1.82, 7.824], [1.987, 0.183, 14.164], [6.931, 4.871, 13.626], [6.391, 3.471, 10.119], [1.046, 8.33, 8.267], [0.608, 0.321, 11.639], [8.444, 9.606, 23.316], [4.946, 0.541, 24.844], [3.181, 9.256, 19.388], [1.513, 0.029, 19.47], [10.144, 6.457, 19.124], [4.884, 5.463, 19.43], [8.465, 9.337, 21.109], [5.02, 9.324, 21.152], [10.273, 2.605, 20.771], [10.192, 5.474, 23.035], [1.44, 4.355, 23.32], [3.194, 0.218, 23.032], [3.193, 5.465, 23.026], [10.246, 9.24, 19.162], [10.194, 0.223, 23.024], [8.043, 4.437, 17.353], [1.384, 5.324, 19.494], [6.694, 6.941, 24.417], [1.442, 0.54, 24.845], [3.539, 8.074, 16.159], [4.797, 10.429, 19.362], [1.44, 2.982, 24.794], [3.051, 6.459, 19.286], [5.373, 2.822, 16.834], [4.939, 2.983, 24.798], [8.431, 5.357, 19.49], [3.192, 2.939, 22.838], [6.768, 6.458, 19.249], [6.788, 2.692, 20.733], [8.441, 5.794, 24.851], [1.758, 9.951, 17.465], [1.462, 4.057, 21.114], [1.396, 9.324, 21.176], [3.181, 1.299, 19.055], [10.193, 8.196, 22.838], [6.693, 8.195, 22.834], [6.697, 7.983, 20.689], [10.194, 6.944, 24.423], [4.943, 5.792, 24.84], [4.944, 6.827, 20.947], [10.194, 2.947, 22.837], [8.382, 4.111, 21.134], [3.194, 6.938, 24.413], [3.193, 8.191, 22.829], [10.195, 1.69, 24.418], [6.695, 0.222, 23.027], [6.694, 1.688, 24.422], [3.285, 2.66, 20.684], [8.505, 1.52, 20.97], [8.445, 0.54, 24.844], [1.443, 9.605, 23.316], [3.194, 1.688, 24.422], [10.161, 7.911, 20.738], [4.884, 4.081, 21.181], [8.443, 8.235, 24.79], [3.135, 7.847, 20.793], [4.943, 8.233, 24.788], [8.445, 2.982, 24.792], [4.943, 4.35, 23.319], [6.694, 5.47, 23.028], [8.444, 4.357, 23.322], [3.269, 3.934, 19.12], [6.79, 9.605, 19.177], [8.445, 6.815, 20.993], [1.446, 8.234, 24.789], [4.945, 9.604, 23.316], [5.132, 1.528, 20.621], [8.599, 0.128, 19.391], [1.446, 5.793, 24.846], [1.514, 1.535, 20.954], [6.688, 2.943, 22.841], [1.343, 6.779, 21.02], [10.098, 3.896, 19.222], [6.766, 9.246, 16.714], [6.811, 3.158, 17.685], [7.491, 1.838, 18.682], [10.497, 8.868, 16.571], [2.19, 4.747, 15.113], [10.075, 4.614, 15.592], [1.372, 4.752, 17.478], [3.299, 3.173, 16.784], [7.416, 8.258, 13.104], [3.157, 5.227, 13.169], [3.312, 9.781, 16.59], [8.014, 5.887, 15.264], [7.265, 0.014, 14.318], [4.833, 10.44, 17.303], [0.836, 6.919, 16.02], [9.887, 2.74, 17.084], [8.183, 2.185, 15.605], [8.454, 7.74, 16.472], [4.598, 3.737, 13.872], [1.356, 2.178, 16.623], [3.138, 0.432, 15.269], [5.301, 7.96, 18.002]]}, "structure_after_r2SCAN": {"cell_angstrom": [10.5, 10.5, 30.0], "elements": "O O Si O Si Si Si O O O O Si O O O O O O O Si O Si O Si O Si Si O O Si O Si O O O O O Si O O Si O Si Si O O Si O O O O Si Si O O O Si O Si O O O O O O O O Si O Si Si O Hf O O Hf O Hf O O Hf O Hf O O O O O Hf Hf O O Hf O O O O Hf O O Hf O O O O O O O Hf Hf O O O O Hf O Hf O Hf Hf O O Hf Hf Hf O O Hf O O Hf O Hf O O O O Hf O Hf O O O O O Th Al O Th O O O Th O Th Al Th O O O Th O O O O O O", "tags": "01110001101101101001010101101101101111000100010111111011000110001001110122111111122221211221121121211211112212212122222112221121222221112211212111111111111111111111111", "positions_angstrom": [[1.367, 3.552, 9.18], [8.249, 6.579, 11.376], [8.665, 5.364, 10.447], [6.886, 3.839, 18.902], [2.68, 0.043, 7.385], [1.785, 3.06, 7.684], [7.221, 2.867, 6.069], [2.617, 9.587, 12.937], [9.155, 0.611, 10.142], [1.906, 1.447, 7.617], [7.104, 10.56, 11.622], [3.899, 8.757, 12.483], [5.672, 4.278, 8.772], [0.896, 10.011, 14.86], [5.182, 9.608, 13.02], [3.459, 10.0, 8.731], [5.575, 3.741, 11.533], [0.466, 3.497, 6.759], [2.461, 7.602, 8.711], [1.381, 5.286, 15.65], [6.526, 1.433, 5.668], [5.133, 6.983, 16.538], [8.234, 2.994, 7.421], [7.544, 0.52, 10.153], [9.153, 5.465, 6.691], [6.763, 9.77, 12.957], [0.494, 1.637, 12.544], [6.089, 9.77, 6.902], [6.732, 1.898, 9.863], [8.202, 1.535, 14.201], [8.081, 5.749, 9.01], [10.224, 9.99, 10.677], [0.475, 3.002, 11.688], [5.876, 3.805, 6.282], [1.791, 1.579, 13.515], [9.578, 8.841, 11.615], [7.871, 3.988, 10.666], [0.971, 4.119, 10.632], [10.291, 7.312, 8.004], [7.688, 7.738, 7.479], [4.943, 3.433, 7.592], [10.845, 1.2, 18.856], [8.811, 6.591, 7.812], [9.366, 3.856, 6.539], [3.839, 0.305, 6.237], [3.87, 8.537, 10.86], [5.399, 0.698, 6.634], [2.238, 4.888, 11.234], [7.141, 2.277, 13.231], [3.982, 7.262, 13.062], [4.938, 5.412, 16.93], [8.799, 7.675, 12.423], [6.259, 3.598, 13.123], [5.242, 8.067, 8.692], [10.25, 5.16, 10.445], [9.529, 6.943, 13.627], [3.756, 8.474, 9.263], [8.5, 3.417, 5.149], [6.584, 8.789, 8.069], [9.171, 10.163, 17.112], [6.432, 7.068, 15.501], [1.533, 9.385, 7.088], [3.312, 3.668, 7.382], [7.314, 9.8, 9.118], [9.607, 1.485, 13.391], [0.505, 9.265, 9.481], [5.182, 1.82, 7.824], [2.218, 0.109, 14.162], [7.106, 4.875, 13.557], [6.435, 3.48, 10.112], [1.046, 8.33, 8.267], [0.719, 0.397, 11.539], [8.996, 9.501, 23.094], [5.498, 0.436, 24.621], [3.724, 9.152, 19.209], [2.057, -0.058, 19.303], [10.715, 6.389, 18.856], [5.451, 5.366, 19.166], [8.997, 9.226, 20.914], [5.569, 9.205, 20.953], [10.802, 2.51, 20.553], [10.743, 5.369, 22.812], [1.991, 4.25, 23.098], [3.746, 0.113, 22.809], [3.744, 5.36, 22.803], [10.764, 9.147, 18.998], [10.746, 0.118, 22.801], [8.64, 4.306, 17.208], [1.966, 5.21, 19.22], [7.246, 6.836, 24.194], [1.994, 0.435, 24.622], [3.966, 7.975, 16.005], [5.324, 10.345, 19.222], [1.991, 2.877, 24.572], [3.61, 6.363, 19.038], [5.904, 2.68, 16.591], [5.49, 2.878, 24.576], [9.028, 5.254, 19.235], [3.743, 2.834, 22.616], [7.346, 6.313, 19.042], [7.306, 2.619, 20.473], [8.993, 5.689, 24.628], [2.245, 9.833, 17.325], [2.015, 3.967, 20.882], [1.938, 9.206, 20.975], [3.72, 1.164, 18.939], [10.744, 8.092, 22.615], [7.244, 8.09, 22.611], [7.251, 7.842, 20.484], [10.745, 6.839, 24.2], [5.495, 5.687, 24.617], [5.502, 6.707, 20.712], [10.746, 2.842, 22.614], [8.939, 4.01, 20.872], [3.746, 6.834, 24.19], [3.745, 8.086, 22.607], [10.746, 1.585, 24.196], [7.246, 0.117, 22.804], [7.246, 1.583, 24.199], [3.811, 2.591, 20.447], [9.039, 1.426, 20.768], [8.996, 0.435, 24.622], [1.995, 9.5, 23.093], [3.745, 1.583, 24.2], [10.725, 7.789, 20.534], [5.43, 4.004, 20.931], [8.994, 8.13, 24.567], [3.694, 7.721, 20.572], [5.494, 8.128, 24.565], [8.997, 2.877, 24.569], [5.494, 4.246, 23.097], [7.246, 5.365, 22.806], [8.995, 4.252, 23.099], [3.756, 3.84, 18.844], [7.305, 9.434, 18.986], [9.021, 6.701, 20.767], [1.997, 8.129, 24.566], [5.496, 9.5, 23.093], [5.671, 1.439, 20.471], [9.105, 0.019, 19.225], [1.997, 5.688, 24.623], [2.027, 1.449, 20.768], [7.24, 2.838, 22.618], [1.9, 6.648, 20.77], [10.699, 3.792, 18.968], [7.222, 9.08, 16.59], [7.4, 2.929, 17.374], [7.949, 1.666, 18.524], [10.932, 8.686, 16.58], [2.616, 4.784, 14.702], [10.542, 4.423, 15.269], [1.854, 4.772, 17.128], [3.897, 3.26, 16.375], [7.434, 8.322, 13.021], [3.671, 5.179, 12.806], [3.773, 9.685, 16.446], [8.447, 5.742, 15.199], [7.453, 0.032, 14.281], [5.315, 10.274, 17.15], [1.099, 6.834, 15.587], [10.528, 2.633, 16.887], [8.422, 2.174, 15.662], [8.882, 7.532, 16.465], [4.858, 3.567, 13.949], [1.982, 2.149, 16.467], [3.518, 0.274, 15.094], [5.746, 7.716, 17.851]]}, "run_times": ["melt and quench of 2 cells with the learned potential PET-MAD, 64 runs (167 atoms): 3,600 to 5,682 s each on 4 vCPUs (AMD EPYC).", "r²SCAN relaxation, 127 runs (167 atoms): 162 to 1,112 s each on 16 vCPUs (AMD EPYC, Intel Xeon).", "HSE06 single point, 4 runs (167 atoms): 688 to 862 s each on 16 vCPUs (AMD EPYC, Intel Xeon)."]}